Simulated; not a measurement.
{"series": "Hf on Mg in MgZnO₂", "what_changes": "the dopant's concentration, and with it the shape of its ordered array", "about": "These values are gathered from the members' own records, and the series may have further members that aren't given here. A pair of members is compared in the methods that have both. The methods disagree on it if two put it in opposite orders, each by more than any stated margin, and it's otherwise too close to tell if one is within that margin. Signs are counted likewise. A percentage is null where the mean size is within the margin. Agreement between methods doesn't show that they're right.", "quantities": [{"quantity": "free electrons for each dopant, with holes negative", "methods_and_checks": ["Plane-wave PAW calculations in VASP 6.6.1 (our patched build) of ordered supercells with the undoped lattice, on r²SCAN's structures (with rVV10 in a layered host), with no spin–orbit coupling. Our own script unfolds their bands onto the host's."], "members": [{"member": "3.12% of the Mg sites (6.6×10²⁰ cm⁻³)", "note": "In r²SCAN, TASK and LAK its effect on the Fermi level is uncertain.", "r²SCAN": 2.0, "TASK": 2.0, "LAK": 2.0}, {"member": "6.25% of the Mg sites (1.3×10²¹ cm⁻³)", "HSE06": 2.0, "r²SCAN": 2.0, "TASK": 2.0, "LAK": 2.0}, {"member": "12.5% of the Mg sites (2.6×10²¹ cm⁻³)", "note": "Here the host is distorted throughout the cell, which changes its bands too. In HSE06, r²SCAN, TASK and LAK a band edge isn't well defined.", "HSE06": 0.0, "r²SCAN": 0.0, "TASK": 0.0, "LAK": 0.0}], "agreement": {"margin": 0.15, "all methods": {"on_each_member's_sign": {"agree": 2, "disagree": 0, "too_close_to_tell": 1}, "on_each_pair's_order": {"agree": 2, "disagree": 0, "too_close_to_tell": 1}}, "TASK against r²SCAN": {"on_each_member's_sign": {"agree": 2, "disagree": 0, "too_close_to_tell": 1}, "on_each_pair's_order": {"agree": 2, "disagree": 0, "too_close_to_tell": 1}, "mean_difference": 0.0, "mean_absolute_difference_as_percent_of_the_mean_size": 0.0, "mean_absolute_difference_in_changes_between_members_as_percent_of_their_mean_size": 0.0}, "LAK against r²SCAN": {"on_each_member's_sign": {"agree": 2, "disagree": 0, "too_close_to_tell": 1}, "on_each_pair's_order": {"agree": 2, "disagree": 0, "too_close_to_tell": 1}, "mean_difference": 0.0, "mean_absolute_difference_as_percent_of_the_mean_size": 0.0, "mean_absolute_difference_in_changes_between_members_as_percent_of_their_mean_size": 0.0}, "HSE06 against r²SCAN": {"on_each_member's_sign": {"agree": 1, "disagree": 0, "too_close_to_tell": 1}, "on_each_pair's_order": {"agree": 1, "disagree": 0}, "mean_difference": 0.0, "mean_absolute_difference_as_percent_of_the_mean_size": 0.0, "mean_absolute_difference_in_changes_between_members_as_percent_of_their_mean_size": 0.0}}}, {"quantity": "the change in the gap between the host's band edges, at the undoped lattice, in eV", "methods_and_checks": ["Plane-wave PAW calculations in VASP 6.6.1 (our patched build) of ordered supercells with the undoped lattice, on r²SCAN's structures (with rVV10 in a layered host), with no spin–orbit coupling. Our own script unfolds their bands onto the host's. None of these functionals has the carriers' dynamical screening, which narrows a real doped crystal's gap, and only the hybrid has part of their exchange. The gap's narrowing by carriers missed our check: for Si in β-Ga₂O₃ and Zn in GaAs, HSE06 gave only about 12% of that inferred from measurements, and the meta-GGAs about 5%. For 11 isovalent dopants in tetrahedral hosts and In₂O₃, HSE06's change of gap, with the lattice free, always had the measured sign, and a median error of 0.02 eV, or 18% (15 to 34% in the meta-GGAs). It missed our check on the differences between one host's dopants. The array's shape matters. For 147 dopants in two shapes of cell, scaled to one concentration, r²SCAN's change of gap differed by a median of 0.012 eV (28% of it), and for one in ten by over 0.04 eV, or more than its own size. The edges are the host's own, at Γ and at Γ, and each is the mean of any states that the dopant splits, at one k-point of the cell. Its own states, a split-off one or another valley may lie further into the gap."], "members": [{"member": "3.12% of the Mg sites (6.6×10²⁰ cm⁻³)", "note": "In r²SCAN, TASK and LAK its effect on the Fermi level is uncertain.", "r²SCAN": -0.081, "TASK": -0.157, "LAK": -0.071}, {"member": "6.25% of the Mg sites (1.3×10²¹ cm⁻³)", "HSE06": -0.308, "r²SCAN": -0.078, "TASK": -0.208, "LAK": -0.057}, {"member": "12.5% of the Mg sites (2.6×10²¹ cm⁻³)", "note": "Here the host is distorted throughout the cell, which changes its bands too. In HSE06, r²SCAN, TASK and LAK a band edge isn't well defined."}], "agreement": {"margin": 0.01, "all methods": {"on_each_member's_sign": {"agree": 2, "disagree": 0}, "on_each_pair's_order": {"agree": 0, "disagree": 1}}, "TASK against r²SCAN": {"on_each_member's_sign": {"agree": 2, "disagree": 0}, "on_each_pair's_order": {"agree": 0, "disagree": 0, "too_close_to_tell": 1}, "mean_difference": -0.103, "mean_absolute_difference_as_percent_of_the_mean_size": 129.6, "mean_absolute_difference_in_changes_between_members_as_percent_of_their_mean_size": null}, "LAK against r²SCAN": {"on_each_member's_sign": {"agree": 2, "disagree": 0}, "on_each_pair's_order": {"agree": 0, "disagree": 0, "too_close_to_tell": 1}, "mean_difference": 0.0155, "mean_absolute_difference_as_percent_of_the_mean_size": 19.5, "mean_absolute_difference_in_changes_between_members_as_percent_of_their_mean_size": null}}}, {"quantity": "the change in the gap once the lattice is free, in eV", "methods_and_checks": ["Plane-wave PAW calculations in VASP 6.6.1 (our patched build) of ordered supercells with the undoped lattice, on r²SCAN's structures (with rVV10 in a layered host), with no spin–orbit coupling. Our own script unfolds their bands onto the host's. None of these functionals has the carriers' dynamical screening, which narrows a real doped crystal's gap, and only the hybrid has part of their exchange. The gap's narrowing by carriers missed our check: for Si in β-Ga₂O₃ and Zn in GaAs, HSE06 gave only about 12% of that inferred from measurements, and the meta-GGAs about 5%. For 11 isovalent dopants in tetrahedral hosts and In₂O₃, HSE06's change of gap, with the lattice free, always had the measured sign, and a median error of 0.02 eV, or 18% (15 to 34% in the meta-GGAs). It missed our check on the differences between one host's dopants. The array's shape matters. For 147 dopants in two shapes of cell, scaled to one concentration, r²SCAN's change of gap differed by a median of 0.012 eV (28% of it), and for one in ten by over 0.04 eV, or more than its own size. The edges are the host's own, at Γ and at Γ, and each is the mean of any states that the dopant splits, at one k-point of the cell. Its own states, a split-off one or another valley may lie further into the gap. To that is added the undoped host's change of gap, in r²SCAN, under the strain that would free the doped cell."], "members": [{"member": "3.12% of the Mg sites (6.6×10²⁰ cm⁻³)", "note": "In r²SCAN, TASK and LAK its effect on the Fermi level is uncertain.", "r²SCAN": -0.112, "TASK": -0.188, "LAK": -0.101}, {"member": "6.25% of the Mg sites (1.3×10²¹ cm⁻³)", "HSE06": -0.368, "r²SCAN": -0.138, "TASK": -0.268, "LAK": -0.117}, {"member": "12.5% of the Mg sites (2.6×10²¹ cm⁻³)", "note": "Here the host is distorted throughout the cell, which changes its bands too. In HSE06, r²SCAN, TASK and LAK a band edge isn't well defined."}], "agreement": {"margin": 0.01, "all methods": {"on_each_member's_sign": {"agree": 2, "disagree": 0}, "on_each_pair's_order": {"agree": 1, "disagree": 0}}, "TASK against r²SCAN": {"on_each_member's_sign": {"agree": 2, "disagree": 0}, "on_each_pair's_order": {"agree": 1, "disagree": 0}, "mean_difference": -0.103, "mean_absolute_difference_as_percent_of_the_mean_size": 82.4, "mean_absolute_difference_in_changes_between_members_as_percent_of_their_mean_size": 207.7}, "LAK against r²SCAN": {"on_each_member's_sign": {"agree": 2, "disagree": 0}, "on_each_pair's_order": {"agree": 1, "disagree": 0}, "mean_difference": 0.016, "mean_absolute_difference_as_percent_of_the_mean_size": 12.8, "mean_absolute_difference_in_changes_between_members_as_percent_of_their_mean_size": 38.5}}}, {"quantity": "the Fermi level's depth into the conduction band, in eV", "methods_and_checks": ["Plane-wave PAW calculations in VASP 6.6.1 (our patched build) of ordered supercells with the undoped lattice, on r²SCAN's structures (with rVV10 in a layered host), with no spin–orbit coupling. Our own script unfolds their bands onto the host's. The rise of the absorption edge, or of the Fermi level over the valence edge, missed our check: for 10 donors in oxides and GaN, HSE06's was always above the measured one, by a median of 0.24 eV, or 82%, and the meta-GGAs' by 0.23 to 0.29 eV. It had the right order in 39 of the 41 pairs of one lab's samples that differ by over 0.05 eV. Between two shapes of cell, for 120 donors and acceptors in r²SCAN, the dopant's effect on the Fermi level differed by a median of 0.006 eV (2% of its depth), and for one in ten by over 0.04 eV (9%). Its effect on the mass differed by under 4% of the mass for nine in ten."], "members": [{"member": "3.12% of the Mg sites (6.6×10²⁰ cm⁻³)", "note": "In r²SCAN, TASK and LAK its effect on the Fermi level is uncertain.", "r²SCAN": 1.096, "TASK": 1.036, "LAK": 1.083}, {"member": "6.25% of the Mg sites (1.3×10²¹ cm⁻³)", "HSE06": 1.621, "r²SCAN": 1.524, "TASK": 1.451, "LAK": 1.509}], "agreement": {"margin": 0.03, "all methods": {"on_each_member's_sign": {"agree": 2, "disagree": 0}, "on_each_pair's_order": {"agree": 1, "disagree": 0}}, "TASK against r²SCAN": {"on_each_member's_sign": {"agree": 2, "disagree": 0}, "on_each_pair's_order": {"agree": 1, "disagree": 0}, "mean_difference": -0.0665, "mean_absolute_difference_as_percent_of_the_mean_size": 5.1, "mean_absolute_difference_in_changes_between_members_as_percent_of_their_mean_size": 3.0}, "LAK against r²SCAN": {"on_each_member's_sign": {"agree": 2, "disagree": 0}, "on_each_pair's_order": {"agree": 1, "disagree": 0}, "mean_difference": -0.014, "mean_absolute_difference_as_percent_of_the_mean_size": 1.1, "mean_absolute_difference_in_changes_between_members_as_percent_of_their_mean_size": 0.5}}}, {"quantity": "the electrons' optical mass, in free electron masses", "methods_and_checks": ["Plane-wave PAW calculations in VASP 6.6.1 (our patched build) of ordered supercells with the undoped lattice, on r²SCAN's structures (with rVV10 in a layered host), with no spin–orbit coupling. Our own script unfolds their bands onto the host's. The masses missed our check against measured plasma energies: for 10 pairs of host and dopant, HSE06's median error was 32%, and the meta-GGAs' 19 to 34%. In HSE06, Mo in In₂O₃ got no mass, and counts as a miss. P in Ge was within 1%, Sn in In₂O₃ about 10% too light, C in GaAs 45% too heavy, and Nb in SrTiO₃ 65% too light. Two labs' masses for Al in ZnO themselves differ by a factor of 1.8. Between two shapes of cell, for 120 donors and acceptors in r²SCAN, the dopant's effect on the Fermi level differed by a median of 0.006 eV (2% of its depth), and for one in ten by over 0.04 eV (9%). Its effect on the mass differed by under 4% of the mass for nine in ten."], "members": [{"member": "3.12% of the Mg sites (6.6×10²⁰ cm⁻³)", "note": "In r²SCAN, TASK and LAK its effect on the Fermi level is uncertain.", "r²SCAN": 0.504, "TASK": 0.509, "LAK": 0.504}, {"member": "6.25% of the Mg sites (1.3×10²¹ cm⁻³)", "HSE06": 0.551, "r²SCAN": 0.606, "TASK": 0.598, "LAK": 0.602}], "agreement": {"margin": 0.04, "all methods": {"on_each_member's_sign": {"agree": 2, "disagree": 0}, "on_each_pair's_order": {"agree": 1, "disagree": 0}}, "TASK against r²SCAN": {"on_each_member's_sign": {"agree": 2, "disagree": 0}, "on_each_pair's_order": {"agree": 1, "disagree": 0}, "mean_difference": -0.0015, "mean_absolute_difference_as_percent_of_the_mean_size": 1.2, "mean_absolute_difference_in_changes_between_members_as_percent_of_their_mean_size": 12.7}, "LAK against r²SCAN": {"on_each_member's_sign": {"agree": 2, "disagree": 0}, "on_each_pair's_order": {"agree": 1, "disagree": 0}, "mean_difference": -0.002, "mean_absolute_difference_as_percent_of_the_mean_size": 0.4, "mean_absolute_difference_in_changes_between_members_as_percent_of_their_mean_size": 3.9}}}, {"quantity": "the electrons' optical mass over that of the undoped host's rigid bands with as many, less one, in %", "methods_and_checks": ["Plane-wave PAW calculations in VASP 6.6.1 (our patched build) of ordered supercells with the undoped lattice, on r²SCAN's structures (with rVV10 in a layered host), with no spin–orbit coupling. Our own script unfolds their bands onto the host's. Between two shapes of cell, for 120 donors and acceptors in r²SCAN, the dopant's effect on the Fermi level differed by a median of 0.006 eV (2% of its depth), and for one in ten by over 0.04 eV (9%). Its effect on the mass differed by under 4% of the mass for nine in ten."], "members": [{"member": "3.12% of the Mg sites (6.6×10²⁰ cm⁻³)", "note": "In r²SCAN, TASK and LAK its effect on the Fermi level is uncertain.", "r²SCAN": 0.0, "TASK": -1.0, "LAK": 0.0}, {"member": "6.25% of the Mg sites (1.3×10²¹ cm⁻³)", "HSE06": -4.0, "r²SCAN": 1.0, "TASK": 0.0, "LAK": 1.0}], "agreement": {"margin": 8.0, "all methods": {"on_each_member's_sign": {"agree": 0, "disagree": 0, "too_close_to_tell": 2}, "on_each_pair's_order": {"agree": 0, "disagree": 0, "too_close_to_tell": 1}}, "TASK against r²SCAN": {"on_each_member's_sign": {"agree": 0, "disagree": 0, "too_close_to_tell": 2}, "on_each_pair's_order": {"agree": 0, "disagree": 0, "too_close_to_tell": 1}, "mean_difference": -1.0, "mean_absolute_difference_as_percent_of_the_mean_size": null, "mean_absolute_difference_in_changes_between_members_as_percent_of_their_mean_size": null}, "LAK against r²SCAN": {"on_each_member's_sign": {"agree": 0, "disagree": 0, "too_close_to_tell": 2}, "on_each_pair's_order": {"agree": 0, "disagree": 0, "too_close_to_tell": 1}, "mean_difference": 0.0, "mean_absolute_difference_as_percent_of_the_mean_size": null, "mean_absolute_difference_in_changes_between_members_as_percent_of_their_mean_size": null}}}, {"quantity": "the rise of the vertical absorption edge with electrons, at the undoped lattice, in eV", "methods_and_checks": ["Plane-wave PAW calculations in VASP 6.6.1 (our patched build) of ordered supercells with the undoped lattice, on r²SCAN's structures (with rVV10 in a layered host), with no spin–orbit coupling. Our own script unfolds their bands onto the host's. None of these functionals has the carriers' dynamical screening, which narrows a real doped crystal's gap, and only the hybrid has part of their exchange. The rise of the absorption edge, or of the Fermi level over the valence edge, missed our check: for 10 donors in oxides and GaN, HSE06's was always above the measured one, by a median of 0.24 eV, or 82%, and the meta-GGAs' by 0.23 to 0.29 eV. It had the right order in 39 of the 41 pairs of one lab's samples that differ by over 0.05 eV."], "members": [{"member": "3.12% of the Mg sites (6.6×10²⁰ cm⁻³)", "note": "In r²SCAN, TASK and LAK its effect on the Fermi level is uncertain.", "r²SCAN": 1.025, "TASK": 0.887, "LAK": 1.02}, {"member": "6.25% of the Mg sites (1.3×10²¹ cm⁻³)", "HSE06": 1.334, "r²SCAN": 1.462, "TASK": 1.257, "LAK": 1.465}], "agreement": {"margin": 0.03, "all methods": {"on_each_member's_sign": {"agree": 2, "disagree": 0}, "on_each_pair's_order": {"agree": 1, "disagree": 0}}, "TASK against r²SCAN": {"on_each_member's_sign": {"agree": 2, "disagree": 0}, "on_each_pair's_order": {"agree": 1, "disagree": 0}, "mean_difference": -0.171, "mean_absolute_difference_as_percent_of_the_mean_size": 13.8, "mean_absolute_difference_in_changes_between_members_as_percent_of_their_mean_size": 15.3}, "LAK against r²SCAN": {"on_each_member's_sign": {"agree": 2, "disagree": 0}, "on_each_pair's_order": {"agree": 1, "disagree": 0}, "mean_difference": -0.001, "mean_absolute_difference_as_percent_of_the_mean_size": 0.3, "mean_absolute_difference_in_changes_between_members_as_percent_of_their_mean_size": 1.8}}}, {"quantity": "the lattice's mean linear strain over the dopants' density, in Å³", "methods_and_checks": ["r²SCAN in VASP 6.6.1 (our patched build): the stress of an ordered supercell, relaxed at the undoped lattice, over the host's stiffness. Against measured lattices, for 17 dopants in Si, Ge, diamond, GaAs, GaSb and two oxides, the median error in the strain over the dopants' density was 0.25 Å³, or 9%, with every sign right, which passed our check. In those oxides, Nb's in SrTiO₃ was 1% too large, and Sn's in In₂O₃ 37% too small. It has no layered host."], "members": [{"member": "3.12% of the Mg sites (6.6×10²⁰ cm⁻³)", "note": "In r²SCAN, TASK and LAK its effect on the Fermi level is uncertain.", "r²SCAN": 5.37}, {"member": "6.25% of the Mg sites (1.3×10²¹ cm⁻³)", "r²SCAN": 5.23}, {"member": "12.5% of the Mg sites (2.6×10²¹ cm⁻³)", "note": "Here the host is distorted throughout the cell, which changes its bands too. In HSE06, r²SCAN, TASK and LAK a band edge isn't well defined.", "r²SCAN": 3.64}]}]}